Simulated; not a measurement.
{"formula": "Cd4ZnSe5", "space_group": "R3m", "property": "point defect", "of": {"defect": "Cd vacancy", "site": ["Cd", "3a", 0, 0, 0.1965]}, "method": {"name": "r²SCAN+rVV10 supercell at one k-point, searched from several starting structures in PBEsol, corrected for its size, and set against HSE06's band edges", "program": "VASP 6.6.1, with our DFT code for the band edges and the permittivity, and pydefect 0.10.1 for the correction", "known_error": "This sort of defect wasn't checked systematically, but donors' levels deeper than 0.1 eV were 0.4 eV from measured ones on average, and anion vacancies' 0.6 eV, and localised holes were up to 0.8 eV too deep; formation energies were 0.5 eV off for Schottky and Frenkel pairs, nearly all in halides, and a like calculation of neutral oxygen vacancies was 0.8 eV off."}, "notes": ["Charges from +4 to −2 were calculated, in a supercell of 70 atoms whose images lie 11.2 Å apart. There, at one mean-value k-point, away from Γ, VASP relaxed 31 defect structures with PBEsol, and then, with r²SCAN+rVV10, the best at each charge that the defect held. A relaxation stops, often at its first step in the second functional, once it is predicted to gain under 4 meV more in the first or 8 meV in the second, and that gain is counted. One that runs out of steps may have up to 50 meV left. The size correction (after Kumagai and Oba) uses a static permittivity of 9.7 to 10.1 by axis. Of three sites it is on the one that is lowest at a charge of −2, by 0.02 and 0.09 eV in PBEsol. Its other charges were started only there, and on another site its levels may differ. Of the four sites that Cd has, only three were calculated.", "At a charge of 0 or above, the vacancy's holes can bond the anions around it in many ways. So further starting structures brought those anions together, or moved one towards the empty site. The most promising new structures, if any, were also relaxed in r²SCAN+rVV10, and count where it finds them clearly lower. A still lower one isn't ruled out."], "caution": "Some of these results are doubtful; see the notes after them.", "values": {"host_band_gap_eV": 1.57, "stable_charges": null, "transition_levels": [{"charges": "0/-1", "above_valence_band_eV": null, "below_conduction_band_eV": null}, {"charges": "-1/-2", "above_valence_band_eV": 0.93, "below_conduction_band_eV": 0.64, "kind": "hole localised at the defect"}], "formation_energy_with_fermi_level_at_valence_band_top_eV": {"+2": 1.61, "0": null, "-1": 2.23, "-2": 3.17}, "formation_energy_with_fermi_level_in_mid_gap_eV": 1.45, "growth_for_these_energies": {"favours_the_defect": "most", "chemical_potentials_from_elements_at_0_K_eV": {"Cd": -1.45}, "in_equilibrium_with": ["the phases into which the crystal would decompose, in its place", "elemental Se", "solid CdSe from the Materials Project"]}, "opposite_growth": {"chemical_potentials_from_elements_at_0_K_eV": {"Cd": 0.0}, "in_equilibrium_with": ["the phases into which the crystal would decompose, in its place", "elemental Cd"], "adds_to_formation_energy_eV": 1.45}, "unpaired_electrons": {"-1": 1, "-2": 0}, "capture_of_a_carrier": {"charge_before": -1, "captures": "electron", "zero_phonon_line_eV": 0.64, "relaxation_energy_eV": 0.38, "mean_phonon_energy_meV": 15, "huang_rhys_factor": 24.8, "classical_barrier_to_nonradiative_capture_eV": 0.05, "emission_peak_if_radiative_eV": null, "emission_width_at_300_K_eV": null}}, "structure": {"cell": {"a": 4.24, "c": 52.336}, "sites": [["Cd", "3a", 0, 0, 0], ["Cd", "3a", 0, 0, 0.1965], ["Cd", "3a", 0, 0, 0.4018], ["Cd", "3a", 0, 0, 0.5983], ["Zn", "3a", 0, 0, 0.7986], ["Se", "3a", 0, 0, 0.0503], ["Se", "3a", 0, 0, 0.2468], ["Se", "3a", 0, 0, 0.4523], ["Se", "3a", 0, 0, 0.6485], ["Se", "3a", 0, 0, 0.8452]], "relaxed_in": "r²SCAN+rVV10", "starting_structure": "a calculated one from the Alexandria database"}, "ground_state": {"method": "r²SCAN+rVV10", "program": "our DFT code", "energy_above_hull_meV_per_atom": 18, "magnetic_order": "none"}, "notes_on_the_results": {"notes": ["Aligned by the mean electrostatic potential, HSE06's valence-band top lies 0.27 eV below r²SCAN+rVV10's, and its conduction-band bottom 0.26 eV above r²SCAN+rVV10's, whose gap is 1.04 eV with the supercell's settings. Unless it is said below, a deep level stays put while those edges move, so its depth changes by that edge's shift.", "The level (0/−1) isn't given: a further hole may well be held like the one before it, but this method can't show how deeply. At the level (−1/−2) the hole is localised on a single Se (one with 2 Cd and 1 Zn neighbours). Its energy is taken from the orbital that it empties, in the distorted cell with that orbital filled, since r²SCAN would spread it out, and moves with the valence-band top from r²SCAN to HSE06.", "At a charge of −2, its 4 nearest Se (at first 2.62 Å away) move about 0.3 Å inwards. At a charge of +2, one Se atom nearby moves 3.3 Å, into the empty site, and then has 3 Se at 2.56 Å. At a charge of −1 the defect has the localised hole. 55% of its orbital is on one Se, with 19% in all on three more Se nearby. The first Se's bond to Zn, of 2.39 Å, lengthens by 0.06 Å, and its 2 bonds to Cd, of 2.59 Å, lengthen by 0.08 Å. The Se moves 0.34 Å relative to those neighbours.", "At a charge of 0 it or the atoms near it can rearrange, but the best such structure that was found misses being stable by 0.28 eV where it comes nearest: its 4 nearest Se (at first 2.62 Å away) move by 0.3 to 0.7 Å inwards, and two Se have formed a bond of 2.43 Å.", "These energies put the crystal 18 meV per atom above its competing phases of other formulas, which is within the functional's error, so it is taken as level with them, which narrows the chemical potentials' range or fixes them.", "At a charge of −1 the defect can capture an electron from the conduction-band bottom, which frees 0.64 eV. The atoms then move, by 5.5 amu^½ Å in mass-weighted distance, and give 0.38 eV to phonons, so the emission peaks at 0.26 eV. Of that relaxation, 0.08 eV is the correction for the cell's size, mostly for the ions' polarisation beyond it. The motion and its forces are only those within the cell. By the forces that set off that motion, the phonons' mean energy is 15 meV, and so the Huang–Rhys factor is 25. That makes the band 0.18 eV wide at half its height in the cold, and 0.33 eV at 300 K. The two states' parabolas cross 0.05 eV up, which is the classical barrier to capture without light. Any error in HSE06's gap passes into these energies. Stiff modes rule the phonons' mean energy, so the Huang–Rhys factor is a lower bound. By these energies so much of what the capture frees goes to phonons that it would hardly give light, so its peak and width are only for information. In our tests in GaN, this method's emission peaks were 0.15 to 0.9 eV too low.", "These further numbers aren't settled. By r²SCAN+rVV10's own states, at +4, +3, +2, +1, 0, −1 and −2, without the trapped one, the metastable (0/−1) lies 0.08 eV above the valence-band top, and (+2/−1) lies 0.26 eV above the valence-band top.", "Whether a charge more positive than 0 is stable isn't known, since that turns on an energy that this method can't give.", "These numbers aren't settled, and are only for information. The charges that came out stable are +2, −1 and −2. With the Fermi level at the valence-band top, the formation energy came out at 2.33 eV at a charge of +4, 1.77 eV at +3, 1.97 eV at +1 and 2.14 eV or less at 0. A bound isn't a run's energy, but that of the next charge with a weakly bound carrier added. Counted from the valence-band top, the runs put the level (+2/−1) at 0.21 eV.", "At a charge of +2 it has in effect become Se on Cd's site beside a vacancy of Se. No barrier to that change was calculated, so a plain vacancy may persist, with other levels. Only the nearest neighbours are listed, so longer bonds may be left out.", "The remaining notes are on the crystal's structure and ground state.", "At its size, the gap in r²SCAN+rVV10 is typically 20 to 40% too narrow, by our tests, and can be under half the real one."]}, "run_times": {"this_property": ["Our DFT code, r²SCAN single point, 2 runs (10 atoms): 15 s (49 k-points) and 31 s (169 k-points) on 4 vCPUs (AMD EPYC).", "Our DFT code, r²SCAN single point with band energies, 2 runs (10 atoms, 49 k-points): 15 s (bands at 3 k-points) and 25 s (bands at 28 k-points) on 4 vCPUs (AMD EPYC).", "Our DFT code, HSE06 single point (10 atoms, 64 k-points): 83 s on 16 vCPUs (Intel Xeon).", "Our DFT code, r²SCAN single point with band energies (10 atoms, 100 k-points, bands at 4 k-points): 15 s on 4 vCPUs (Intel Xeon 6975P-C).", "Our DFT code, r²SCAN DFPT Γ-point phonons, permittivity and Born charges with their ground state (10 atoms, 100 k-points, 200-point k-mesh for the density and further k-points of its own for the field's response): 6.9 min on 4 vCPUs (Intel Xeon Platinum 8488C).", "pydefect, finite-size charge corrections, 39 runs: 1 to 4 s each on 4 vCPUs (AMD EPYC), summing to 78 s.", "Its runs, timed or not, include those on the perfect crystal, and any on an element, but not those behind its hull of competing phases."]}}